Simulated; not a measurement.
{"formula": "CaCuMg30O32", "space_group": "P4/mmm", "property": "lattice thermal conductivity", "of": {"temperature_K": 600}, "method": {"name": "the phonons' Boltzmann equation with three-phonon, four-phonon and isotope scattering but none by spins, and wave-like tunnelling between branches, on forces from r²SCAN", "program": "The DFT code, phono3py 4.13 and FourPhonon 1.3, with our own scripts for the force constants", "known_error": "In our test of r²SCAN near 300 K on 44 crystals that are bonded in three dimensions, it lay typically 13% above single crystals' measured values and 50% above polycrystals', and one in ten was off by a factor of 2. None of those was a metal or a magnet, or held hydrogen."}, "notes": ["Ca and Mg are ordered here on sites with like surroundings, over which a real sample may mix them at random. The conductivity is the ordered model's. Scattering by disorder is left out, so the disordered alloy's may be several times lower, above all where it mixes unlike masses.", "The conductivity is a mean over directions, for the perfect lattice as it is at 0 K, whether or not that survives to this temperature.", "The force constants were fitted to the forces in 12 randomly displaced supercells, with Born charges found by perturbation theory with PBEsol+U, on the crystal as relaxed in that, with a U of 7 eV on Cu.", "The forces are those of the antiferromagnetic state that was calculated, at 0 K. Heat that the spins carry is left out, and so is their scattering of phonons. That scattering would lower the lattice's part, above all where the spins are disordered. In our test at 300 K, MnF₂, MnO and MnTe, and NiO and Fe₂O₃ with a U, came out at 0.7 to 1.4 times their measured conductivities, but Cr₂O₃ at 3.4 times.", "The strongest bonds set the cubic forces' share, which says little of a loosely held atom.", "The carriers' medians are weighted by the heat that each mode carries, and that of the free path needn't be the product of the other two. These medians follow whichever modes still carry the heat, so more scattering can raise them.", "Branches are counted from the lowest at each wavevector.", "The phonons' mesh has 125 wavevectors, and a listed mode's share of the heat is that of all its equivalent wavevectors together. The modes nearest Γ also stand for the longer waves that the mesh misses, so their shares, and those of the lowest frequencies, depend on the mesh.", "Tunnelling between branches is in the conductivity, and is left out of the shares of the heat and of the medians.", "This cell is nearly made up of copies of a smaller one, whose branches it folds together, so tunnelling's share isn't settled. In our test, on structures that a learned potential relaxed and with its forces, practically pure MgO, Si and AlN in cells of 16 to 64 atoms got 11 to 25% less conductivity than in their own cells, and up to 22% of it counted as tunnelling, against under 1%.", "An element's sites are numbered in the order in which the structure lists them.", "The heat capacity and the diffusivity too are the vibrations' alone.", "Wavevectors q are in the reciprocal axes of the conventional cell.", "The remaining notes are on the crystal's structure and ground state.", "r²SCAN can choose the wrong magnetic order, or give one to a crystal that really has none."], "caution": "The crystal's structure or ground state is in some doubt; see the notes after the results.", "values": {"conductivity_W_per_m_K": 13, "conductivity_by_axis_W_per_m_K": {"a": 12, "b": 12, "c": 13}, "isotopically_pure_conductivity_W_per_m_K": 13, "conductivity_in_100_nm_grains_W_per_m_K": 7.4, "conductivity_by_axis_within_one_100_nm_grain_W_per_m_K": {"a": 7.2, "b": 7.2, "c": 7.9}, "frequency_below_which_heat_is_carried_in_100_nm_grains_cm-1": {"50%": 136, "90%": 369}, "percent_of_heat_by_the_lowest_three_branches_in_100_nm_grains": 53, "lattice_thermal_diffusivity_mm2_per_s": 3.1, "isochoric_heat_capacity_MJ_per_m3_K": 4.05, "heat_carriers": {"median_free_path_nm": 100, "median_speed_km_per_s": 6.1, "median_lifetime_ps": 18, "percent_of_heat_capacity_that_carries_half_the_heat": 0.13}, "frequency_below_which_heat_is_carried_cm-1": {"50%": 70, "90%": 283}, "percent_of_heat_by_frequency_cm-1": {"0 to 50": 34, "50 to 100": 24, "100 to 150": 21, "150 to 200": 4, "200 to 250": 5, "250 to 300": 4, "300 to 350": 3, "350 to 400": 1, "over 400": 4}, "percent_of_heat_by_branch": {"1": 21, "2": 45, "3": 9, "4": 3, "5": 1, "6": 0, "7 to 192": 19}, "modes_that_carry_the_most_heat": [{"branch": 2, "at": "q = (1/5, 0, 0)", "equivalent_wavevectors": 4, "frequency_cm-1": 49, "speed_km_per_s": 6.2, "lifetime_ps": 80, "percent_of_heat": 12.3}, {"branch": 1, "at": "q = (1/5, 0, 0)", "equivalent_wavevectors": 4, "frequency_cm-1": 49, "speed_km_per_s": 6.1, "lifetime_ps": 69, "percent_of_heat": 10.2}, {"branch": 2, "at": "q = (1/5, 0, 1/5)", "equivalent_wavevectors": 8, "frequency_cm-1": 70, "speed_km_per_s": 6.2, "lifetime_ps": 37, "percent_of_heat": 9.7}, {"branch": 2, "at": "q = (0, 0, 1/5)", "equivalent_wavevectors": 2, "frequency_cm-1": 50, "speed_km_per_s": 6.2, "lifetime_ps": 76, "percent_of_heat": 5.9}, {"branch": 1, "at": "q = (0, 0, 1/5)", "equivalent_wavevectors": 2, "frequency_cm-1": 50, "speed_km_per_s": 6.2, "lifetime_ps": 76, "percent_of_heat": 5.9}, {"branch": 2, "at": "q = (1/5, 1/5, 0)", "equivalent_wavevectors": 4, "frequency_cm-1": 70, "speed_km_per_s": 6.2, "lifetime_ps": 39, "percent_of_heat": 5.2}, {"branch": 3, "at": "q = (1/5, 0, 1/5)", "equivalent_wavevectors": 8, "frequency_cm-1": 106, "speed_km_per_s": 9.1, "lifetime_ps": 4.6, "percent_of_heat": 2.6}, {"branch": 2, "at": "q = (2/5, 1/5, 0)", "equivalent_wavevectors": 8, "frequency_cm-1": 109, "speed_km_per_s": 5.8, "lifetime_ps": 13, "percent_of_heat": 2.4}], "heat_capacity_weighted_anharmonic_linewidth_percent_of_frequency": 2.3, "cubic_forces_at_classical_thermal_displacements_percent_of_harmonic": 18, "four_phonon_percent_of_heat_carrying_phonons_scattering": 8, "tunnelling_percent_of_conductivity": null}, "structure": {"cell": {"a": 8.48, "c": 8.411}, "sites": [["Ca", "1a", 0, 0, 0], ["Cu", "1b", 0, 0, 0.5], ["Mg", "1c", 0.5, 0.5, 0], ["Mg", "1d", 0.5, 0.5, 0.5], ["Mg", "2e", 0, 0.5, 0.5], ["Mg", "2f", 0, 0.5, 0], ["Mg", "4j", 0.253, 0.253, 0], ["Mg", "4k", 0.2497, 0.2497, 0.5], ["Mg", "8s", 0.2543, 0, 0.2543], ["Mg", "8t", 0.2504, 0.5, 0.2506], ["O", "2g", 0, 0, 0.2674], ["O", "2h", 0.5, 0.5, 0.2502], ["O", "4i", 0, 0.5, 0.2509], ["O", "4l", 0.2616, 0, 0], ["O", "4m", 0.2588, 0, 0.5], ["O", "4n", 0.2521, 0.5, 0], ["O", "4o", 0.2513, 0.5, 0.5], ["O", "8r", 0.2495, 0.2495, 0.25]], "relaxed_in": "r²SCAN", "starting_structure": "a calculated one from the Materials Project"}, "ground_state": {"method": "r²SCAN", "program": "dft", "energy_above_hull_meV_per_atom": 23, "magnetic_order": "antiferromagnetic"}, "notes_on_the_results": {"notes": ["The conductivity would be 8% higher without four-phonon scattering, and unchanged in the relaxation-time approximation.", "Our own correction for the longest sound waves, which phono3py's mesh samples poorly, gives 18% of the conductivity.", "The grains' walls are taken to scatter every phonon. The conductivity in grains includes 2.6 W/(m K) of tunnelling, which was calculated again with the walls' scattering added to the modes' widths. The values by axis within one grain include tunnelling.", "Tunnelling isn't calculated again for the mean values without four-phonon scattering and with one isotope of each element, but is held at 2.6 W/(m K).", "By the fitted force constants, the lowest optical mode at Γ is 166 cm⁻¹, moving the atoms mostly perpendicular to c, with 81% of its kinetic energy on Cu and 12% on Mg; and the lowest mode of the waves that double the cell, at M, is 102 cm⁻¹, moving the atoms mostly perpendicular to c, with 55% of its kinetic energy on Mg (15% on Mg7 and 14% on Mg6) and 45% on O (23% on O5). A mode can be low because its atoms are heavy, so these shares needn't show which atom is held most loosely.", "A separate calculation of its harmonic spectrum, by frozen waves, found no imaginary mode at its own wavevectors.", "The remaining notes are on the crystal's structure and ground state.", "Without a U, the gap in r²SCAN of a compound with moments on an open d shell can be several times too narrow."]}, "run_times": {"this_property": ["Drawing of randomly displaced supercells: 14 s on 4 vCPUs (AMD EPYC).", "r²SCAN single point, 14 runs (spin-polarised): from 2.4 min (384 atoms, 2 k-points) to 13 min (384 atoms, 2×2×2 k-mesh) on 16 vCPUs, summing to 77 min.", "r²SCAN single point, out of memory, 2 runs (640 atoms, 2×2×2 k-mesh, spin-polarised): 11 to 12 s each on 16 vCPUs (Intel Xeon).", "PBEsol+U single point, 3 runs (128 atoms, spin-polarised): from 18 s (8 k-points) to 58 s (36 k-points) on 16 vCPUs (AMD EPYC), summing to 1.7 min.", "PBEsol+U search for the lowest filling of the orbitals (128 atoms, 4 k-points, spin-polarised, light settings): 3.6 min on 32 vCPUs (AMD EPYC).", "PBEsol+U relaxation (128 atoms, 8 k-points, spin-polarised, 5 steps): 75 s on 16 vCPUs (AMD EPYC).", "PBEsol+U single point with band energies, 2 runs (128 atoms, 36 k-points, spin-polarised): 2.3 min (bands at 47 k-points) and 3.6 min (bands at 54 k-points) on 16 vCPUs (AMD EPYC).", "PBEsol+U DFPT permittivity and Born charges with their ground state (128 atoms, 18 k-points, further k-points of its own for the field's response, spin-polarised): 6.1 min on 16 vCPUs (AMD EPYC).", "phono3py and FourPhonon, phonon Boltzmann transport with three-phonon scattering and randomly sampled four-phonon processes, after a fit of force constants to given forces (64 atoms, 125 three-phonon q-points): 17 min on 16 vCPUs (AMD EPYC).", "Together these used 31 vCPU-hours."]}}